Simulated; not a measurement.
{"formula": "SnO", "space_group": "Pmn2_1", "property": "lattice thermal conductivity", "of": {"temperature_K": 600}, "method": {"name": "the phonons' Boltzmann equation with three-phonon, four-phonon and isotope scattering, and wave-like tunnelling between branches, on forces from r²SCAN+rVV10", "program": "The DFT code, phono3py 4.13 and FourPhonon 1.3, with our own scripts for the force constants", "known_error": "In our test of r²SCAN+rVV10 near 300 K on 14 crystals of layers or chains, and none of molecules, it was typically a factor of 1.4 from the measured value, and mostly too high."}, "notes": ["The conductivity is a mean over directions, for the perfect lattice as it is at 0 K, whether or not that survives to this temperature.", "The force constants were fitted to the forces in 192 randomly displaced supercells, with Born charges found by perturbation theory with r²SCAN.", "Across weak bonds the value is the least sure: in three layered crystals, other random supercells moved it by 11 to 24%, and the ratio of the best direction to the worst by up to 37%.", "The strongest bonds set the cubic forces' share, which says little of a loosely held atom.", "The carriers' medians are weighted by the heat that each mode carries, and that of the free path needn't be the product of the other two. These medians follow whichever modes still carry the heat, so more scattering can raise them.", "The carriers' speed along a direction is only its part that way, and the figures that name no direction are of the mean.", "Branches are counted from the lowest at each wavevector.", "The phonons' mesh has 3,927 wavevectors, and a listed mode's share of the heat is that of all its equivalent wavevectors together. The modes nearest Γ also stand for the longer waves that the mesh misses, so their shares, and those of the lowest frequencies, depend on the mesh. The four-phonon rates are sampled at random, so the lifetime and share of a mode that is scattered mostly that way can be far off.", "Tunnelling between branches is in the conductivity, and is left out of the shares of the heat and of the medians.", "The grains' walls are taken to scatter every phonon. The values by axis within one grain have the bulk crystal's tunnelling.", "Wavevectors q are in the reciprocal axes of the conventional cell.", "The values leave out spin–orbit coupling.", "The remaining notes are on the crystal's structure and ground state.", "A real form can lie above another if it is made at high pressure or temperature. DFT can also misrank two forms, as r²SCAN puts rutile above anatase, and hcp Co above bcc.", "The gap in r²SCAN+rVV10 is typically 20 to 30% too narrow, by our tests."], "caution": "The crystal's structure or ground state is in some doubt; see the notes after the results.", "structure": {"cell": {"a": 3.303, "b": 5.757, "c": 4.001}, "sites": [["Sn", "2a", 0, 0.2295, 0], ["O", "2a", 0, 0.8936, 0.2156]], "relaxed_in": "r²SCAN+rVV10", "starting_structure": "a calculated one from the Materials Project"}, "values": {"conductivity_W_per_m_K": 6.0, "conductivity_by_axis_W_per_m_K": {"a": 13, "b": 1.8, "c": 3.5}, "isotopically_pure_conductivity_W_per_m_K": 6.1, "conductivity_in_100_nm_grains_W_per_m_K": 3.7, "conductivity_by_axis_within_one_100_nm_grain_W_per_m_K": {"a": 8.0, "b": 1.1, "c": 2.0}, "frequency_below_which_heat_is_carried_in_100_nm_grains_cm-1": {"50%": 49, "90%": 121}, "percent_of_heat_by_the_lowest_three_branches_in_100_nm_grains": 85, "lattice_thermal_diffusivity_mm2_per_s": 2.9, "isochoric_heat_capacity_MJ_per_m3_K": 2.08, "heat_carriers": {"median_free_path_nm": 52, "median_speed_km_per_s": 2.1, "median_lifetime_ps": 21, "percent_of_heat_capacity_that_carries_half_the_heat": 1.3}, "heat_carriers_along_the_best_direction": {"median_speed_km_per_s": 2.3, "median_lifetime_ps": 18, "percent_of_heat_capacity_that_carries_half_the_heat": 0.95}, "heat_carriers_along_the_worst_direction": {"median_speed_km_per_s": 1.1, "median_lifetime_ps": 40, "percent_of_heat_capacity_that_carries_half_the_heat": 0.33}, "frequency_below_which_heat_is_carried_cm-1": {"50%": 36, "90%": 96}, "percent_of_heat_by_frequency_cm-1": {"0 to 20": 15, "20 to 40": 39, "40 to 60": 22, "60 to 80": 11, "80 to 100": 5, "100 to 120": 3, "120 to 140": 0, "140 to 160": 1, "160 to 180": 1, "over 180": 4}, "percent_of_heat_by_branch": {"1": 24, "2": 25, "3": 42, "4": 3, "5": 1, "6": 1, "7 to 12": 4}, "modes_that_carry_the_most_heat": [{"branch": 3, "at": "q = (1/21, 1/11, 0)", "equivalent_wavevectors": 4, "frequency_cm-1": 22, "speed_km_per_s": 4.2, "lifetime_ps": 130, "percent_of_heat": 3.7}, {"branch": 3, "at": "q = (1/21, 0, 0)", "equivalent_wavevectors": 2, "frequency_cm-1": 21, "speed_km_per_s": 4.3, "lifetime_ps": 190, "percent_of_heat": 3.1}, {"branch": 3, "at": "q = (1/21, 1/11, 1/17)", "equivalent_wavevectors": 8, "frequency_cm-1": 27, "speed_km_per_s": 4.2, "lifetime_ps": 60, "percent_of_heat": 3.0}, {"branch": 3, "at": "q = (1/21, 0, 1/17)", "equivalent_wavevectors": 4, "frequency_cm-1": 28, "speed_km_per_s": 4.2, "lifetime_ps": 77, "percent_of_heat": 2.1}, {"branch": 2, "at": "q = (1/21, 0, 0)", "equivalent_wavevectors": 2, "frequency_cm-1": 13, "speed_km_per_s": 2.6, "lifetime_ps": 300, "percent_of_heat": 1.8}, {"branch": 2, "at": "q = (0, 1/11, 1/17)", "equivalent_wavevectors": 4, "frequency_cm-1": 12, "speed_km_per_s": 2.0, "lifetime_ps": 190, "percent_of_heat": 1.2}, {"branch": 3, "at": "q = (0, 0, 1/17)", "equivalent_wavevectors": 2, "frequency_cm-1": 11, "speed_km_per_s": 2.2, "lifetime_ps": 270, "percent_of_heat": 1.1}, {"branch": 2, "at": "q = (1/21, 0, 1/17)", "equivalent_wavevectors": 4, "frequency_cm-1": 12, "speed_km_per_s": 2.1, "lifetime_ps": 150, "percent_of_heat": 1.1}], "heat_capacity_weighted_anharmonic_linewidth_percent_of_frequency": 3.6, "cubic_forces_at_classical_thermal_displacements_percent_of_harmonic": 27, "four_phonon_percent_of_heat_carrying_phonons_scattering": 16, "tunnelling_percent_of_conductivity": 2}, "ground_state": {"method": "r²SCAN+rVV10", "program": "dft", "energy_above_hull_meV_per_atom": 130, "magnetic_order": "none"}, "notes_on_the_results": {"notes": ["The conductivity would be 22% higher without four-phonon scattering, and 7% lower in the relaxation-time approximation.", "Our own correction for the longest sound waves, which phono3py's mesh samples poorly, gives 8% of the conductivity.", "By the fitted force constants, the lowest optical mode at Γ is 103 cm⁻¹, moving the atoms mostly along a, with 97% of its kinetic energy on Sn; and the lowest mode of the waves that double the cell, at q = (0, 1/2, 0), is 21 cm⁻¹, moving the atoms mostly along a, with 88% of its kinetic energy on Sn and 12% on O. Under 40 cm⁻¹ the fit can be off by tens of cm⁻¹, and can hide a weak instability.", "A separate calculation of its harmonic spectrum, by frozen waves, found no imaginary mode at its own wavevectors.", "The remaining notes are on the crystal's structure and ground state.", "Another structure of this formula, a measured one (COD 1100021) in space group P4/nmm, lies 91 meV per atom below the crystal."]}, "run_times": {"this_property": ["Drawing of randomly displaced supercells: 2 s on 4 vCPUs (AMD EPYC).", "r²SCAN+rVV10 single point, 80 runs: from 5 s (20 atoms, 3×3×3 k-mesh) to 20 s (24 atoms, 18 k-points) on 16 vCPUs, summing to 13 min.", "r²SCAN+rVV10 single point, 116 runs: from 5 s (16 atoms, 18 k-points) to 21 s (32 atoms, 2×2×2 k-mesh) on 4 vCPUs (AMD EPYC), summing to 24 min.", "r²SCAN DFPT permittivity and Born charges with their ground state (4 atoms, 180 k-points, further k-points of its own for the field's response): 14 s on 4 vCPUs (AMD EPYC).", "phono3py and FourPhonon, phonon Boltzmann transport with three-phonon scattering and randomly sampled four-phonon processes, after a fit of force constants to given forces (4 atoms, 3,927 three-phonon q-points): 5.7 min on 16 vCPUs (AMD EPYC).", "Together these used 6.6 vCPU-hours."]}}